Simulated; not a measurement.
{"formula": "SrRuO3", "space_group": "C222_1", "property": "electric field gradients and quadrupole couplings", "method": {"name": "r²SCAN", "program": "dft", "known_error": "In our tests on 74 crystals, none a known magnet or with a U, 83 quadrupole couplings lay typically 10% from the measured ones, but small ones can be far off, and in four salts with nearly degenerate d orbitals Fe's Mössbauer splittings were mostly 1.6 to 3 times too large."}, "notes": ["The gradients are for atoms at rest. Vzz is the tensor's principal value of largest size. A coupling is the size of eQVzz/h, for the isotope's tabulated quadrupole moment Q (Stone, IAEA, INDC(NDS)-0833, 2021). A site's number counts its element's sites in the structure's order.", "The gradients are those of the magnetic state, whose order, uneven filling of the orbitals or slight distortion can give a site a gradient or an asymmetry that the structure's symmetry forbids. Where it makes a site's atoms differ, the largest is given. An NQR line leaves out the hyperfine field of that order, which would split it.", "The remaining notes are on the crystal's structure and ground state.", "Without a U, r²SCAN can turn an insulating oxide or halide with moments into a metal.", "r²SCAN can give a metal moments that are too large, or that the real one lacks, and can choose the wrong order."], "caution": "Some of these results are doubtful; see the notes after them.", "values": {"sites": {"Sr1": {"Vzz_1e21_V_per_m2": 3.01, "asymmetry": 0.52, "isotope": "87Sr", "quadrupole_coupling_size_MHz": 22.2, "highest_NQR_line_MHz": 3.62}, "Sr2": {"Vzz_1e21_V_per_m2": -6.04, "asymmetry": 0.97, "isotope": "87Sr", "quadrupole_coupling_size_MHz": 44.6, "highest_NQR_line_MHz": 6.83}, "Ru": {"Vzz_1e21_V_per_m2": 6.09, "asymmetry": 0.37, "isotope": "101Ru", "quadrupole_coupling_size_MHz": 67.7, "highest_NQR_line_MHz": 19.8}, "O1": {"Vzz_1e21_V_per_m2": 8.61, "asymmetry": 0.02, "Vzz_axis": "towards a neighbouring Ru", "isotope": "17O", "quadrupole_coupling_size_MHz": 5.33, "highest_NQR_line_MHz": 1.6}, "O2": {"Vzz_1e21_V_per_m2": -7.6, "asymmetry": 0.26, "Vzz_axis": "at 90° to its shortest bond (to Ru)", "isotope": "17O", "quadrupole_coupling_size_MHz": 4.71, "highest_NQR_line_MHz": 1.39}, "O3": {"Vzz_1e21_V_per_m2": 8.26, "asymmetry": 0.18, "Vzz_axis": "towards a neighbouring Ru", "isotope": "17O", "quadrupole_coupling_size_MHz": 5.11, "highest_NQR_line_MHz": 1.52}, "O4": {"Vzz_1e21_V_per_m2": -7.23, "asymmetry": 0.26, "Vzz_axis": "at 90° to its shortest bond (to Ru)", "isotope": "17O", "quadrupole_coupling_size_MHz": 4.47, "highest_NQR_line_MHz": 1.33}}}, "structure": {"cell": {"a": 5.597, "b": 9.635, "c": 9.388}, "sites": [["Sr", "4a", 0.0328, 0, 0], ["Sr", "4b", 0, 0.3454, 0.25], ["Ru", "8c", 0.0365, 0.3309, 0.8828], ["O", "4a", 0.5765, 0, 0], ["O", "4b", 0, 0.8308, 0.25], ["O", "8c", 0.1731, 0.2492, 0.4723], ["O", "8c", 0.2368, 0.4104, 0.7231]], "relaxed_in": "r²SCAN", "starting_structure": "a calculated one from the Open Quantum Materials Database"}, "ground_state": {"method": "r²SCAN", "program": "dft", "energy_above_hull_meV_per_atom": 27, "magnetic_order": "antiferromagnetic"}, "notes_on_the_results": {"notes": ["By Löwdin's projections, O1's p orbital along the axis of Vzz holds 1.51 electrons, and the two across it 1.72 each on average; O2's p orbital along the axis of Vzz holds 1.75 electrons, and the two across it 1.57 each on average; O3's p orbital along the axis of Vzz holds 1.51 electrons, and the two across it 1.71 each on average. These counts move charge from anions to cations, so they compare only between sites with like neighbours, and to about 0.03 electron. In our tests such counts followed large changes of a gradient, but not always those of about 10%.", "At Sr1, Sr2 and Ru, a coarser mesh of k-points may change the gradient by up to a quarter, or by 0.04 × 10²¹ V/m² where it is small.", "Where the asymmetry is near 1, Vzz's sign and axis say little.", "The remaining notes are on the crystal's structure and ground state.", "The crystal lies 27 meV per atom above another structure of this formula, one from the Materials Project in space group Pnma.", "The ground state leaves out spin–orbit coupling, which is strong on Ru, and can change or remove the moments, and with them the order and any gap."]}, "run_times": {"this_property": ["r²SCAN single point with electric field gradients, 2 runs (20 atoms, spin-polarised): 88 s (360 k-points) and 3.1 min (864 k-points) on 16 vCPUs (AMD EPYC).", "r²SCAN single point (20 atoms, 360 k-points, spin-polarised): 87 s on 16 vCPUs (AMD EPYC).", "Together these used 97 vCPU-minutes."]}}